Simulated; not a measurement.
{"formula": "Ga3PSe3", "space_group": "Pmn2_1", "property": "band gap under pressure", "method": {"name": "r²SCAN, from cells of slightly less and more volume with the shape and atoms relaxed, at 0 K", "program": "dft", "known_error": "In our tests of r²SCAN on nine mostly stiff crystals without moments, the gap's dE/d ln V was on average 1.0 eV from the measured one and its dE/dP 7 meV per GPa, though a soft crystal's error per GPa can be many times that."}, "notes": ["The remaining notes are on the crystal's structure and ground state.", "The gap in r²SCAN is typically 20 to 30% too narrow, by our tests."], "structure": {"cell": {"a": 3.86, "b": 15.504, "c": 5.553}, "sites": [["Ga", "2a", 0, 0.0587, 0], ["Ga", "2a", 0, 0.5683, 0.0077], ["Ga", "2a", 0, 0.8108, 0.0114], ["P", "2a", 0, 0.9368, 0.2537], ["Se", "2a", 0, 0.1916, 0.2349], ["Se", "2a", 0, 0.4329, 0.2329], ["Se", "2a", 0, 0.6889, 0.2604]], "relaxed_in": "r²SCAN", "starting_structure": "a calculated one, made by putting other elements into a structure from the Materials Project or the Crystallography Open Database and relaxing it with the learned potential PET-OMat"}, "values": {"gap_slope_with_pressure_meV_per_GPa": 57.7, "gap_slope_with_log_volume_eV": -2.6, "least_direct_gap_slope_with_log_volume_eV": -2.6, "hydrostatic_bulk_modulus_GPa": 45.0}, "ground_state": {"method": "r²SCAN", "program": "dft", "energy_above_hull_meV_per_atom": 6, "band_gap_eV": 1.16, "magnetic_order": "none"}, "notes_on_the_results": {"notes": ["With 2% less and more volume (steps of 0.02 in ln V), and the shape and atoms relaxed, the pressure changes by +0.95 and −0.85 GPa, which is a bulk modulus of 45.0 GPa. Each 1% of volume changes a by 0.27%, b by 0.35% and c by 0.39%.", "The r²SCAN gap changes by +52 meV when squeezed and by −52 meV when stretched, so dE/d ln V is −2.60 eV and dE/dP is 57.7 meV per GPa.", "The gap stays direct, so the least direct gap has nearly the same slope."]}, "run_times": {"this_property": ["r²SCAN relaxation in a fixed cell, 8 runs (14 atoms, 120 k-points): from 15 s (1 step) to 35 s (5 steps) on 16 vCPUs (AMD EPYC), summing to 3.1 min.", "r²SCAN single point with band energies, 2 runs (14 atoms, 24 k-points, bands at 32 k-points): 21 to 22 s each on 4 vCPUs (AMD EPYC).", "r²SCAN single point with band energies (14 atoms, 24 k-points, bands at 51 k-points): 13 s on 16 vCPUs (AMD EPYC).", "Together these used 57 vCPU-minutes."]}}